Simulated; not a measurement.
{"material": "amorphous Hf₅₃Ta₂₅Si₂₂ oxide", "family": "amorphous high-κ oxides", "design": {"base": "Hf", "second": "Si", "second_percent": 22, "third": "Ta", "third_percent": 25, "fourth": null, "fourth_percent": 0, "nitrogen": 0}, "nominal_atomic_percent": {"Hf": 16.96, "O": 68.0, "Si": 7.04, "Ta": 8.0}, "method": "One cell of this glass, which learned potentials quenched from the melt and DFT then relaxed. One cell's values scatter about the glass's. Springs kept the hot anions from pairing. So fast a quench leaves more disorder than a real glass has, and the composition may really crystallise or unmix. VASP then calculated the cells in r²SCAN+rVV10 at one k-point, without spin. A learned potential proposes how the ions follow a strain or a field, and directions in which it slides are pinned. That can leave one cell's modulus a fifth too high. The moduli are Voigt's averages, an upper bound. Neighbours are counted within 1.32 times the cation's usual distance to its three nearest anions, and their means are over the cations. The mean bond length averages each kind of bond's median. The formation energy is from the elements' crystals and molecules, with no correction. The electrons' responses are plain r²SCAN's. The spectrum is of independent electrons on a finer mesh, with the empty bands raised by HSE06's shift. Tauc's line is fitted where α is 30,000 to 200,000 per cm, and no gap is given where it ends well below the cells' lowest transitions. The index is at 633 nm, from ε∞ in a finite field, with that spectrum's dispersion.", "check_against_measurements": {"summary": "Against measurements on dense films and bulk glasses of oxides and oxynitrides, this method's mean error, and its root-mean-square error in a change, were: density 1% low and 5% (45 cases); Young's modulus 18% low and 21% (29 cases); index 1% high and 3% (34 cases); dielectric constant κ 3% low and 37% (76 cases); Tauc gap 13% low and 23% (31 cases, and 1 with no value). Over amorphous materials of all sorts, they were 1% high and 2% for 50 bond lengths, and 1% high and 13% for 53 coordination numbers. No formation energy or thermal conductivity was compared.", "properties": {"density": {"bar": "met", "least_change_taken_as_resolved": "12%"}, "Young's modulus": {"bar": "missed, with an error in a change of 21% (23% among films), against a bar of 11% and 64% for predicting no change", "least_change_taken_as_resolved": "26%"}, "refractive index": {"bar": "missed, with an error in a change of 4.1% among films, against a bar of 3.5% and 19% for predicting no change", "least_change_taken_as_resolved": "7%"}, "dielectric constant κ": {"bar": "missed, with an error in a change of 37% (45% among films), against a bar of 15% and 90% for predicting no change", "least_change_taken_as_resolved": "57%"}, "Tauc gap": {"bar": "missed, with an error in a change of 23%, against a bar of 9% and 39% for predicting no change", "least_change_taken_as_resolved": "26%"}, "mean bond length": {"bar": "missed, with an error in a change of 2.7% among films, against a bar of 2% and 22% for predicting no change", "least_change_taken_as_resolved": "4%"}, "mean coordination number": {"bar": "missed, with an error in a change of 13% (15% among films), against a bar of 10% and 69% for predicting no change", "least_change_taken_as_resolved": "17%"}}}, "atoms_in_the_cell": {"Hf": 17, "O": 68, "Si": 7, "Ta": 8}, "density_g_per_cm3": 7.426, "youngs_modulus_gpa": 103.832, "mean_coordination": 5.781, "mean_bond_length_angstrom": 1.999, "formation_energy_ev_per_atom": -3.361, "static_dielectric_constant": 14.875, "refractive_index": 1.967, "tauc_gap_ev": 5.294, "bulk_modulus_gpa": 74.814, "shear_modulus_gpa": 40.921, "electronic_dielectric_constant": 3.76, "hse06_gap_between_levels_at_gamma_ev": 5.232, "failures": [], "structure_from_the_learned_potential": {"cubic_cell_side_angstrom": 10.976, "positions_angstrom": {"Hf": [[1.984, 9.654, 1.816], [10.833, 0.68, 7.017], [7.351, 0.847, 5.048], [4.516, 5.231, 1.409], [1.321, 2.529, 1.265], [0.769, 3.236, 4.316], [1.35, 5.763, 2.082], [5.676, 6.448, 5.617], [4.176, 2.803, 9.407], [3.485, 6.52, 8.968], [4.752, 10.14, 4.555], [2.622, 0.124, 10.052], [10.153, 0.233, 3.644], [5.424, 8.609, 10.852], [7.454, 6.334, 2.728], [10.314, 0.223, 10.433], [8.485, 8.656, 5.514]], "O": [[9.668, 9.306, 10.195], [8.371, 1.062, 10.544], [0.274, 6.003, 0.435], [6.83, 5.015, 1.224], [6.141, 10.239, 8.649], [1.288, 0.285, 0.715], [3.733, 0.783, 8.575], [4.69, 8.02, 4.565], [7.077, 7.871, 9.977], [2.329, 3.117, 5.536], [9.622, 9.08, 3.687], [1.695, 8.008, 5.052], [0.895, 10.857, 9.099], [7.845, 3.578, 10.086], [8.385, 5.014, 3.795], [6.073, 1.945, 9.05], [9.472, 0.812, 8.5], [10.52, 4.472, 5.366], [3.659, 9.242, 2.847], [5.342, 6.123, 3.183], [6.577, 10.187, 0.697], [6.405, 7.954, 6.938], [7.347, 7.342, 4.477], [1.783, 5.609, 6.645], [7.258, 1.153, 7.116], [6.715, 2.24, 1.169], [0.516, 4.505, 9.265], [5.328, 1.036, 5.515], [8.19, 0.822, 3.171], [9.593, 10.878, 1.421], [10.849, 1.6, 5.218], [3.309, 9.522, 0.129], [9.997, 7.166, 5.813], [4.739, 9.964, 6.725], [2.67, 4.375, 1.137], [5.414, 0.496, 3.016], [7.795, 2.79, 4.993], [8.734, 3.338, 7.494], [6.815, 9.866, 4.912], [1.688, 5.207, 4.07], [8.83, 7.45, 1.805], [2.777, 1.771, 2.485], [7.247, 5.389, 6.336], [3.326, 4.503, 8.71], [3.188, 6.817, 2.21], [0.722, 2.303, 7.852], [4.487, 8.353, 8.868], [5.23, 3.911, 10.755], [4.292, 6.258, 7.136], [4.486, 6.598, 10.734], [4.14, 1.359, 0.17], [2.182, 2.434, 10.066], [2.924, 10.523, 5.155], [4.624, 4.696, 5.267], [4.468, 2.783, 7.335], [0.194, 1.721, 2.778], [9.142, 10.828, 5.54], [1.023, 10.161, 3.604], [8.782, 8.86, 7.539], [0.65, 10.01, 6.313], [1.603, 6.921, 9.332], [4.871, 3.545, 2.498], [0.435, 8.483, 1.617], [0.445, 3.977, 2.314], [5.603, 7.995, 1.772], [10.837, 2.314, 10.567], [10.898, 6.742, 3.313], [9.91, 6.595, 9.195]], "Si": [[0.762, 2.935, 9.31], [6.785, 3.678, 0.3], [1.614, 9.632, 5.092], [0.342, 6.021, 9.817], [10.144, 7.987, 2.561], [4.453, 7.665, 2.944], [5.531, 9.002, 7.779]], "Ta": [[3.389, 4.302, 6.544], [4.578, 1.817, 1.99], [7.723, 0.512, 1.26], [8.551, 4.325, 5.586], [8.775, 8.094, 9.193], [0.676, 6.379, 5.312], [5.33, 0.827, 7.436], [8.023, 2.151, 8.707]]}}, "structure_relaxed_by_dft": {"cubic_cell_side_angstrom": 10.884, "positions_angstrom": {"Hf": [[2.033, 9.428, 1.776], [10.652, 0.562, 6.911], [7.251, 0.947, 4.977], [4.49, 5.327, 1.341], [1.354, 2.478, 1.189], [0.94, 3.076, 4.174], [1.315, 5.716, 2.013], [5.675, 6.364, 5.548], [4.123, 2.8, 9.408], [3.358, 6.508, 8.794], [4.725, 10.106, 4.56], [2.524, 0.078, 9.948], [10.09, 0.213, 3.577], [5.341, 8.556, 10.701], [7.344, 6.348, 2.679], [10.163, 0.148, 10.383], [8.4, 8.622, 5.475]], "O": [[9.523, 9.143, 10.12], [8.253, 1.026, 10.511], [0.192, 5.897, 0.387], [6.763, 5.03, 1.219], [6.143, 10.12, 8.683], [1.304, 0.209, 0.752], [3.782, 0.752, 8.639], [4.652, 8.01, 4.576], [6.946, 7.742, 9.834], [2.402, 3.058, 5.52], [9.577, 8.982, 3.688], [1.703, 7.868, 4.935], [0.831, 10.666, 9.009], [7.846, 3.573, 10.07], [8.3, 5.034, 3.763], [6.041, 1.966, 9.056], [9.361, 0.756, 8.472], [10.552, 4.338, 5.241], [3.785, 9.283, 2.789], [5.215, 6.092, 3.255], [6.403, 10.079, 0.769], [6.461, 7.915, 6.892], [7.262, 7.331, 4.419], [1.804, 5.541, 6.605], [7.212, 1.172, 7.081], [6.601, 2.248, 1.192], [0.476, 4.436, 9.109], [5.253, 1.102, 5.505], [8.161, 0.905, 3.153], [9.436, 10.678, 1.434], [0.031, 1.482, 5.102], [3.301, 9.403, 0.08], [9.868, 6.942, 5.755], [4.782, 9.927, 6.696], [2.689, 4.406, 1.052], [5.466, 0.636, 3.088], [7.836, 2.831, 5.015], [8.724, 3.337, 7.467], [6.779, 9.834, 4.863], [1.762, 5.124, 3.97], [8.713, 7.44, 1.757], [2.68, 2.022, 2.741], [7.278, 5.428, 6.35], [3.318, 4.487, 8.643], [3.079, 6.948, 2.177], [0.646, 2.197, 7.719], [4.409, 8.301, 8.725], [5.195, 3.94, 10.675], [4.249, 6.238, 7.003], [4.35, 6.576, 10.558], [3.914, 1.48, 0.359], [2.109, 2.382, 9.906], [2.885, 10.397, 5.196], [4.779, 4.533, 5.285], [4.437, 2.728, 7.348], [0.165, 1.66, 2.628], [9.048, 10.811, 5.49], [1.081, 10.039, 3.514], [8.824, 8.89, 7.442], [0.556, 9.793, 6.206], [1.478, 6.895, 9.208], [4.861, 3.658, 2.509], [0.418, 8.345, 1.561], [0.471, 3.911, 2.23], [5.563, 7.748, 1.692], [10.7, 2.24, 10.447], [10.763, 6.618, 3.266], [9.716, 6.465, 9.047]], "Si": [[0.679, 2.86, 9.158], [6.737, 3.672, 0.326], [1.595, 9.485, 5.026], [0.251, 5.939, 9.679], [10.045, 7.894, 2.528], [4.425, 7.649, 2.958], [5.548, 8.933, 7.732]], "Ta": [[3.438, 4.253, 6.501], [4.482, 1.939, 2.132], [7.58, 0.497, 1.31], [8.594, 4.399, 5.543], [8.637, 7.996, 9.04], [0.68, 6.227, 5.24], [5.319, 0.859, 7.43], [7.993, 2.159, 8.679]]}}, "run_times": ["melt and quench on the learned potential PET-MAD-S 1.6, 6 runs (100 atoms): 3,457 to 8,215 s each on 4 vCPUs (AMD EPYC, Intel Xeon).", "r²SCAN+rVV10 relaxation in VASP, 6 runs (100 atoms): 339 to 1,239 s each on 16 vCPUs (AMD EPYC, Intel Xeon).", "r²SCAN response to a field in VASP, 4 runs (100 atoms): 1,122 to 2,205 s each on 16 vCPUs (AMD EPYC, Intel Xeon).", "r²SCAN+rVV10 force constants in VASP, 4 runs (100 atoms): 500 to 750 s each on 16 vCPUs (AMD EPYC, Intel Xeon).", "r²SCAN+rVV10 elastic constants in VASP, 6 runs (100 atoms): 947 to 1,450 s each on 16 vCPUs (AMD EPYC, Intel Xeon).", "HSE06 levels in VASP, 4 runs (100 atoms): 115 to 395 s each on 16 vCPUs (AMD EPYC, Intel Xeon).", "r²SCAN optical spectrum in VASP, 4 runs (100 atoms): 508 to 779 s each on 16 vCPUs (AMD EPYC)."]}